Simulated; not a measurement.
{"formula": "Mg2Ir3Sb", "space_group": "P-3m1", "property": "vacancy", "of": {"defect": "Sb vacancy", "ends_as": "Ir on Sb's site beside a vacancy of Ir", "charge": 0}, "method": {"name": "r²SCAN supercell, relaxed in a fixed cell", "program": "dft", "known_error": "In 25 pure metals the vacancy's energy was 0.3 eV from the measured one on average and up to 1.1 eV off; no alloy or metallic compound was checked, and of magnetic compounds only two oxides, whose O vacancies were 0.3 and 0.9 eV too high."}, "notes": ["It is in a supercell of 54 atoms that repeats every 9.4 Å.", "In the compound the chemical potential of Sb is at most its element's, and wherever it is lower, the vacancy costs less by as much.", "The values leave out spin–orbit coupling."], "caution": "Some of these results are doubtful; see the notes after them.", "values": {"formation_energy_with_its_atom_put_in_its_element_eV": 1.38, "the_same_with_no_atom_moved_eV": 2.5, "element_as": "rhombohedral Sb (space group R-3m)", "change_of_net_moment_muB": 0.0}, "structure": {"cell": {"a": 4.436, "c": 5.412}, "sites": [["Mg", "2d", "1/3", "2/3", 0.1504], ["Ir", "1a", 0, 0, 0], ["Ir", "2d", "1/3", "2/3", 0.6579], ["Sb", "1b", 0, 0, 0.5]], "relaxed_in": "r²SCAN", "starting_structure": "a calculated one from the Open Quantum Materials Database"}, "ground_state": {"method": "r²SCAN", "program": "dft", "energy_above_hull_meV_per_atom": 50, "magnetic_order": "none"}, "notes_on_the_results": {"notes": ["Relaxing moves the nearest atoms: 8 Ir by up to 2.55 Å inwards; 6 Mg by 0.03 to 0.15 Å inwards. One Ir atom moves into the empty site and leaves its own, so the defect is an antisite beside a vacancy of Ir. The distances that shorten by 0.4 Å or more, to under 3.6 Å, are 3 Ir–Ir from 3.11 to 2.64 Å, 3 Ir–Ir from 4.42 to 2.75 Å, 1 Ir–Ir from 5.40 to 2.76 Å and 3 Ir–Mg from 5.22 to 3.24 Å.", "The defect shifts the Fermi level of so small a cell, so the energy can lie 0.5 eV above a lone defect's.", "A learned potential (PET-OMat) gave DFT its first guess. It also pushed the atoms around this vacancy to look for other minima, and the lowest that it reached in that way led DFT to the form that counts. Such a search can miss a still lower one. Also relaxed: the same site from its first guess, 0.80 eV higher (its largest move is Mg's 0.08 Å). That comparison is only on the relaxation's coarser k-points."]}, "run_times": {"this_property": ["The learned potential PET-OMat, relaxations of a supercell with a vacancy (53 atoms, 1 defect position): 26 s on 16 vCPUs (AMD EPYC).", "r²SCAN relaxation in a fixed cell, 3 runs (3×3×3 k-mesh): from 19 s (53 atoms, 4 steps) to 2.2 min (54 atoms, 4 steps) on 16 vCPUs, summing to 3.3 min.", "r²SCAN single point, 6 runs (53 atoms): from 20 s (3×3×3 k-mesh) to 2.0 min (196 k-points) on 16 vCPUs (AMD EPYC), summing to 6.2 min.", "r²SCAN single point, 2 runs (6 atoms): 9 s (243 k-points) and 18 s (1,764 k-points) on 4 vCPUs (Intel Xeon).", "Together these used 2.7 vCPU-hours.", "Its runs, timed or not, include those on the perfect crystal, but not any shared ones behind its element's energy."]}}